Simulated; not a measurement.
{"formula": "GeBi2Po4", "space_group": "R-3m", "property": "spin–orbit splittings at the band edges", "method": {"name": "r²SCAN with spin–orbit coupling", "program": "dft", "known_error": "In our tests on 11 semiconductors with no atom heavier than tellurium, r²SCAN's split-off energies were typically 5% under the measured ones (in Carrier and Wei, arXiv:cond-mat/0403409), while its gaps are usually too narrow, and its spin splittings have had only one test against measurement (Sakano et al., arXiv:1205.3005)."}, "notes": ["The bands, and so the gap, were made self-consistent with spin–orbit coupling, with no atom moved.", "The remaining notes are on the crystal's structure and ground state.", "Nearly all the compounds of Po from which the hull is built are copies of like elements' compounds, so a missing competing phase is likelier than usual.", "Without spin–orbit coupling, the gap in r²SCAN+rVV10 of a compound of Pb, Bi or Po can be far wider than the real one, as it is in PbTe and Bi₂Te₃.", "With spin–orbit coupling a gap in r²SCAN+rVV10 is usually too narrow, so it needn't be nearer the real one than the gap without."], "structure": {"cell": {"a": 4.44, "c": 42.002}, "sites": [["Ge", "3a", 0, 0, 0], ["Bi", "6c", 0, 0, 0.4241], ["Po", "6c", 0, 0, 0.1341], ["Po", "6c", 0, 0, 0.2931]], "relaxed_in": "r²SCAN+rVV10", "starting_structure": "a guess, made by putting other elements into another crystal's structure, with its cell estimated from like compounds, by learned potentials and a fit to DFT's volumes"}, "values": {"r²SCAN_gap_without_the_coupling_eV": 0.2, "r²SCAN_gap_with_the_coupling_eV": 0.0}, "ground_state": {"method": "r²SCAN+rVV10", "program": "dft", "energy_above_hull_meV_per_atom": 32, "magnetic_order": "none"}, "notes_on_the_results": {"notes": ["With the coupling any gap is under 0.05 eV in this functional, so there are no band edges to tell of.", "The remaining notes are on the crystal's structure and ground state.", "Spin–orbit coupling takes the ground state's density of states at the Fermi level from 0.00 to 0.14 per eV per atom."]}, "run_times": {"this_property": ["r²SCAN single point, 2 runs (7 atoms): 14 s (49 k-points) and 32 s (169 k-points) on 4 vCPUs (Intel Xeon).", "r²SCAN single point with band energies, 3 runs (7 atoms, 98 k-points): from 24 s (bands at 14 k-points) to 59 s (bands at 60 k-points) on 4 vCPUs (Intel Xeon), summing to 2.0 min.", "r²SCAN+SOC single point with band energies (7 atoms, 100 k-points, with a search for the band edges over many further k-points): 6.3 min on 16 vCPUs (Intel Xeon).", "Together these used 1.9 vCPU-hours."]}}